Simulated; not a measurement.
{"formula": "C18H10F4", "space_group": "P-1", "property": "band gap", "method": {"name": "HSE06, without phonons or spin–orbit coupling, but for the values that name the coupling", "program": "dft", "known_error": ""}, "notes": ["Coordinates of k are in the reciprocal axes of the conventional cell."], "structure": {"cell": {"a": 3.645, "b": 6.156, "c": 14.08, "alpha": 96.59, "beta": 90.4, "gamma": 98.26}, "sites": [["C", "2i", 0.0524, 0.3152, 0.2481], ["C", "2i", 0.0562, 0.0504, 0.1016], ["C", "2i", 0.1056, 0.3755, 0.3457], ["C", "2i", 0.1097, 0.1062, 0.2057], ["C", "2i", 0.1108, 0.1554, 0.9418], ["C", "2i", 0.1679, 0.2072, 0.0391], ["C", "2i", 0.2181, 0.223, 0.4002], ["C", "2i", 0.2233, 0.9572, 0.2638], ["C", "2i", 0.2793, 0.0151, 0.3615], ["H", "2i", 0.054, 0.5347, 0.3796], ["H", "2i", 0.0452, 0.5701, 0.7956], ["H", "2i", 0.3095, 0.3694, 0.0665], ["H", "2i", 0.2793, 0.7969, 0.2323], ["H", "2i", 0.375, 0.9035, 0.407], ["F", "2i", 0.2716, 0.2795, 0.4956], ["F", "2i", 0.2407, 0.3139, 0.8858]], "relaxed_in": "r²SCAN+rVV10", "starting_structure": "a measured one from the Crystallography Open Database"}, "values": {"band_gap_eV": 3.35, "gap_type": "indirect", "valence_top_at": "Γ", "conduction_bottom_at": "zone-boundary point k = (0.5, −0.5, 0)", "least_direct_gap_eV": 3.94, "least_direct_gap_at": "zone-boundary point k = (0, 0.5, −0.5)", "band_gap_with_spin_orbit_eV": 3.35}, "ground_state": {"method": "r²SCAN+rVV10", "program": "dft", "energy_above_hull_meV_per_atom": 233, "band_gap_eV": 2.69, "magnetic_order": "none"}, "notes_on_the_results": {"notes": ["Spin–orbit coupling doesn't change the gap in r²SCAN on this structure, and so is taken not to change HSE06's.", "The remaining notes are on the crystal's structure and ground state.", "Its volume ends 7% smaller than in the measured structure from which it began. The calculation leaves out thermal and zero-point expansion."]}, "run_times": {"this_property": ["HSE06 single point with band energies (32 atoms, 36 k-points, bands at 6 k-points): 22 s on 16 vCPUs (AMD EPYC).", "r²SCAN single point, 2 runs (32 atoms): 5 s (36 k-points) and 9 s (140 k-points) on 16 vCPUs (AMD EPYC).", "r²SCAN single point with band energies, 3 runs (32 atoms, 36 k-points): from 5 s (bands at 15 k-points) to 16 s (bands at 149 k-points) on 16 vCPUs (AMD EPYC), summing to 31 s.", "r²SCAN+SOC single point with band energies (32 atoms, 36 k-points, with a search for the band edges over many further k-points): 18 s on 16 vCPUs (AMD EPYC).", "Together these used 23 vCPU-minutes.", "Of these, the runs added for a study of the band edges with spin–orbit coupling (methods run: r²SCAN, r²SCAN+SOC) used 17 vCPU-minutes.", "A calculation may also rest on runs that weren't added for it."]}}